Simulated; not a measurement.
{"formula": "Ca2YW2O8(AsO4)", "space_group": "I4_1/a", "property": "large polarons", "method": {"name": "r²SCAN, by Fröhlich's model and Feynman's solution of it, from the band masses, the Born charges and the vibrations at Γ", "program": "dft", "known_error": "In our tests on six simple semiconductors and halides, the electrons' coupling lay within 20% of the value that follows from measurements in five (listed by Devreese, arXiv:cond-mat/0004497) and was half of it in CuCl (whose measured phonon we took from memory), and holes, edges of d or f bands and compounds of Pb, Bi or Po weren't tested."}, "notes": ["Spin–orbit coupling is left out. Where an edge is made of the levels of W or As, other than s levels, it can change that carrier's mass severalfold, and the other values change with the mass.", "Masses are in electron masses, at the polar phonons' energy from each band edge, and α is the Fröhlich coupling. The model leaves out short-range forces, which can trap a carrier whatever its α.", "The remaining notes are on the crystal's structure and ground state.", "In a wide-gap oxide of Ti, V, Nb, Ta, Mo or W, the gap in r²SCAN is typically 0 to 15% below the measured edge of absorption, by our tests."], "values": {"electron_frohlich_coupling": 5.13, "electron_polaron_binding_meV": 284, "electron_polaron_mass_m_e": 12, "hole_frohlich_coupling": null, "hole_polaron_binding_meV": null, "hole_polaron_mass_m_e": null, "mean_longitudinal_polar_phonon_meV": 51}, "structure": {"origin_choice": 2, "cell": {"a": 5.144, "c": 33.953}, "sites": [["Ca", "8e", 0, 0.25, 0.4591], ["Y", "4a", 0, 0.25, 0.125], ["W", "8e", 0, 0.25, 0.2978], ["As", "4b", 0, 0.25, 0.625], ["O", "16f", 0.1345, 0.0089, 0.2665], ["O", "16f", 0.1592, 0.474, 0.071], ["O", "16f", 0.1852, 0.0427, 0.5976]], "relaxed_in": "r²SCAN", "starting_structure": "a measured one from the Crystallography Open Database"}, "ground_state": {"method": "r²SCAN", "program": "dft", "energy_above_hull_meV_per_atom": 0, "magnetic_order": "none"}, "notes_on_the_results": {"notes": ["ε∞ is 3.71 and ε₀ is 13.4, and 1/ε∞ − 1/ε₀, as a mean over directions, is 0.193. The longitudinal polar modes that screen most lie between 25 and 111 meV. One mean stands for them only roughly.", "Electrons: the conductivity mass is 2.6, and α uses ⟨√m⟩² = 2.3. Summed over the polar modes, α is 5.13, and with a mean phonon of 51 meV the length √(ħ/2mω) is 5.7 Å. The polaron is bound by 284 meV, and its mass is 12. So heavy a carrier, with so short a length, may really be a small polaron, which this model doesn't describe. Another valley, 0.14 eV further from the gap, is left out.", "Holes: by our interpolation, one of their bands is flat, or curves the other way, in some direction, so no mass is given, and the model isn't applied.", "Each band within 0.12 eV of an edge is calculated out to 0.4 Å⁻¹ from it, and interpolated smoothly between the calculated directions. The conductivity mass is from the carriers' mean squared speed in those bands, by Boltzmann's weights. Their kT is set to two fifths of the phonons' energy, so that a parabolic band's current would be carried at that energy.", "For the coupling and the range of masses, a band is taken as a parabola in each direction, which understates α and the polaron's mass where it flattens further out. Where it doesn't reach the phonons' energy, the parabola is fitted where it comes nearest to that, and is rough. In the coupling, a split-off band counts by its Boltzmann factor at 300 K, or is left out if it's over 0.04 eV away and flat in some direction. A polaron's mass is the conductivity mass times the factor that Feynman's whole solution gives for the ellipsoid that best fits its band."]}, "run_times": {"this_property": ["r²SCAN DFPT Γ-point phonons, permittivity and Born charges with their ground state (36 atoms, 25 k-points, further k-points of its own for the field's response): 1.8 min on 16 vCPUs (AMD EPYC).", "r²SCAN single point with band energies, 5 runs (36 atoms, 25 k-points): from 8 s (bands at 10 k-points) to 50 s (bands at 169 k-points) on 16 vCPUs, summing to 1.8 min.", "Together these used 58 vCPU-minutes."]}}